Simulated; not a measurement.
{"formula": "La2SnS5", "space_group": "Pbam", "property": "point defect", "of": {"defect": "Mn on Sn's site"}, "method": {"name": "r²SCAN supercell at one k-point, searched from several starting structures in PBEsol, corrected for its size, and set against HSE06's band edges", "program": "VASP 6.6.1, with our DFT code for the band edges and the permittivity, and pydefect 0.10.1 for the correction", "known_error": "Twenty-nine levels of Ti to Cu, nearly all in tetrahedral semiconductors, were 0.2 eV from measured ones on average, but both in gaps of over 3.5 eV were 0.8 too high; formation energies were 0.5 eV off for Schottky and Frenkel pairs, nearly all in halides, and a like calculation of neutral oxygen vacancies was 0.8 eV off."}, "notes": ["Charges from +3 to −1 were calculated, in a supercell of 64 atoms whose images lie 11.3 Å apart. There, at one mean-value k-point, away from Γ, VASP relaxed 29 defect structures with PBEsol, and then, with r²SCAN, the best at each charge that the defect held. A relaxation stops, often at its first step in the second functional, once it is predicted to gain under 4 meV more in the first or 8 meV in the second, and that gain is counted. One that runs out of steps may have up to 50 meV left. The size correction (after Kumagai and Oba) uses a static permittivity of 22 to 27 by axis, from our DFT code's perturbation theory with r²SCAN. That functional gives this crystal a direct gap of only 0.31 eV, so the permittivity is a rough one, from a coarse k-mesh that avoids the points of high symmetry.", "Where Mn has a partly filled d or f shell, its levels are less sure, since r²SCAN misplaces such a shell.", "Only the nearest neighbours are listed, so longer bonds may be left out."], "caution": "Some of these results are doubtful; see the notes after them.", "structure": {"cell": {"a": 7.978, "b": 11.352, "c": 4.024}, "sites": [["La", "4g", 0.0742, 0.3312, 0], ["Sn", "2b", 0, 0, 0.5], ["S", "2d", 0, 0.5, 0.5], ["S", "4g", 0.1867, 0.0697, 0], ["S", "4h", 0.1431, 0.7987, 0.5]], "relaxed_in": "r²SCAN", "starting_structure": "a calculated one from the Materials Project"}, "values": {"host_band_gap_eV": 0.59, "stable_charges": [0, -1], "further_charges_may_be_stable": true, "transition_levels": [{"charges": "0/-1", "above_valence_band_eV": null, "below_conduction_band_eV": null}], "formation_energy_with_fermi_level_at_valence_band_top_eV": {"0": null, "-1": 1.24}, "formation_energy_with_fermi_level_in_mid_gap_eV": 0.94, "growth_for_these_energies": {"favours_the_defect": "most", "chemical_potentials_from_elements_at_0_K_eV": {"Mn": -2.14, "Sn": -1.26}, "in_equilibrium_with": ["solid LaS₂ from the Materials Project", "solid MnS from the Materials Project"]}, "unpaired_electrons": {"0": 3, "-1": 4}}, "ground_state": {"method": "r²SCAN", "program": "our DFT code", "energy_above_hull_meV_per_atom": 0, "magnetic_order": "none"}, "notes_on_the_results": {"notes": ["Aligned by the mean electrostatic potential, HSE06's valence-band top lies 0.30 eV below r²SCAN's, and its conduction-band bottom 0.08 eV above r²SCAN's, whose gap is 0.21 eV with the supercell's settings. These values leave out spin–orbit coupling, which hardly changes the ground state's gap. Unless it is said below, a deep level stays put while those edges move, so its depth changes by that edge's shift.", "At a charge of 0 the hole has a wide orbital made of the band's own states, so that hole's energy is counted from the valence-band top, and moves with it from r²SCAN to HSE06. It isn't clear whether one of its orbitals shifts with a band edge from r²SCAN to HSE06, which leaves its acceptor level (between 0.29 and 0.59 eV above the valence-band top) unsettled.", "At a charge of 0, with three unpaired electrons and 82% of the atoms' spin on one Mn, it has 6 S at 2.42 to 2.57 Å, where Sn had 6 S at 2.55 to 2.63 Å. At a charge of −1, with four unpaired electrons and 90% of the atoms' spin on one Mn, it has 6 S at 2.44 to 2.69 Å, where Sn had 6 S at 2.55 to 2.63 Å.", "At a charge of 0 the defect can capture an electron from the conduction-band bottom, which frees 0.30 eV. Its luminescence isn't settled, since its level (0/−1) turns on whether one of its orbitals moves with a band edge, which is in doubt, so these numbers are only for information. The atoms then move, by 2.7 amu^½ Å in mass-weighted distance, and give 0.25 eV to phonons, so the emission peaks at 0.05 eV. Of that relaxation, 0.10 eV is the correction for the cell's size, mostly for the ions' polarisation beyond it. The motion and its forces are only those within the cell. By the forces that set off that motion, the phonons' mean energy is 24 meV, and so the Huang–Rhys factor is 11. That makes the band 0.18 eV wide at half its height in the cold, and 0.28 eV at 300 K. The two states' parabolas cross 0.00 eV up, which is the classical barrier to capture without light. Any error in HSE06's gap passes into these energies.", "These numbers aren't settled, and are only for information. With the Fermi level at the valence-band top, the formation energy came out at 0.94 eV at a charge of 0. Counted from the valence-band top, the runs put the level (0/−1) at 0.29 eV.", "With the Fermi level at the valence-band top, the formation energy is 2.93 eV at a charge of +1. By these runs that charge is never stable, and in a larger cell the defect may not keep it.", "Elemental Mn is taken as antiferromagnetic, body-centred cubic δ-Mn. That came out below α-Mn, the real form at room temperature, in the collinear magnetic orders that we calculated.", "The remaining notes are on the crystal's structure and ground state.", "In r²SCAN, a gap as narrow as this crystal's is often half the real one, or less."]}, "run_times": {"this_property": ["Our DFT code, r²SCAN single point (16 atoms, 24 k-points): 13 s on 4 vCPUs (AMD EPYC).", "Our DFT code, HSE06 single point with band energies, 2 runs (16 atoms, 48 k-points): 2.0 min (bands at 1 k-point) and 2.6 min (bands at 4 k-points) on 32 vCPUs (AMD EPYC).", "Our DFT code, r²SCAN single point with band energies (16 atoms, 72 k-points, bands at 4 k-points): 24 s on 4 vCPUs (AMD EPYC).", "Our DFT code, r²SCAN DFPT permittivity and Born charges with their ground state (16 atoms, 30 k-points): 2.5 min on 16 vCPUs (AMD EPYC).", "Our DFT code, r²SCAN DFPT Γ-point phonons with their ground state (16 atoms, 30 k-points): 21 min on 16 vCPUs (AMD EPYC).", "pydefect, finite-size charge corrections, 32 runs: 2 to 3 s each on 4 vCPUs (AMD EPYC), summing to 86 s.", "Its runs, timed or not, include those on the perfect crystal, and any on an element, but not those behind its hull of competing phases."]}}